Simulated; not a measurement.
{"title": "The residual resistivity of WSi2 (C11b) with O between the sites, 3.2 for each 100 of all its sites", "composition, at.%": {"W": 32.3, "Si": 64.6, "O": 3.1}, "the perfect crystal": "WSi2 (C11b), I4/mmm (139)", "series": ["The residual resistivity of WSi2 (C11b) with O between the sites", "The residual resistivity of WSi2 (C11b) with defects, about 3 for each 100 of all the crystal's sites", "The residual resistivity of conductors with O between the sites, about 3 for each 100 of all the crystal's sites"], "method": "The Kubo–Greenwood formula, summed by our own script on the levels and velocities of plane-wave PAW DFT in VASP 6.6.1, in r²SCAN, PBEsol and LDA, all on structures that PBEsol relaxed at 520 eV on 2×2×2 k-points. Each method has one self-consistent run on each cell, on 8 other inequivalent k-points, at 400 eV, with a Gaussian smearing of 0.1 eV and the PBE PAW datasets O, Si and W. The runs have no spin, and no moments were tried. A periodic cell conducts perfectly by itself, so each one's conductivity, as a mean over directions, was summed with an added scattering rate η of 0.1 to 0.5 eV (a Lorentzian's half width), and fitted to 1/(ρ + aη) + cη. The result is the cells' mean ρ, and the extrapolation is our own. The atoms are at rest, so it leaves out phonons, as well as grain boundaries, surfaces, spin–orbit coupling and localisation beyond the cell.", "structures found by": "Three supercells of different shapes each had 63 W and 126 Si sites. In each, 6 O atoms were put at random, but at least 2.45 Å apart, on images of one place. That place is the lowest that the learned potential PET-MAD found for a lone one, by relaxing it from 8 holes and points between neighbours. Each cell was shaken and relaxed on PET-MAD, and PBEsol then relaxed its atoms and its cell. The disorder is frozen in, and wasn't annealed. We didn't calculate whether the crystal would hold so much, or would hold it in this form, so a real film may instead have other defects, clusters or a second phase.", "our tests": "We compared about 680 of our results with about 3 defects for each 100 sites, in PBEsol, with the dilute limit by another method and program, which they needn't match exactly. In hosts with ample carriers, about 530 defects with no spin gave a median of 0.99 times that limit, with four fifths between 0.78 and 1.22 times, and all between 0.3 and 2.5. Another 70 weak scatterers, whose limit is under 5 µΩ·cm, gave 0.8 to 2.3 times, and 34 that were run with spin 0.2 to 1.9. In semimetals and other hosts with few carriers, 46 gave 0.1 to 3.3 times. That leaves out the cases that we call unresolved and ten whose guests lay in another place, and no larger amount was compared. The functionals share these errors, so their spread is no bound on them.", "lab check": "This method narrowly passed its lab check on crystals. r²SCAN (or PBEsol, for three with moments) was off by a factor of 1.32 on average, where our limit for passing is 1.35, against the measured residual resistivities of 21 crystals with 2 to 26% of vacancies or solutes. It gave 0.6 to 1.3 times the measured value, but 3.5 times for one nitride whose perfect crystal is unstable. It put in the right order all ten pairs that differ only in amount, and whose measured values differ by over 20%. None had interstitials or exchanged atoms, and none was of NiAl, TiN, Ru, Mo, Rh or Ir.", "doubts": ["Some of these results are doubtful; see the notes after them."], "results": {"r²SCAN": {"the residual resistivity, in µΩ·cm": 122, "the same from each cell alone, µΩ·cm": [207, 60.4, 99.3], "the same from η of 0.2 to 0.6 eV, µΩ·cm": 165, "the same for the perfect crystal, which should give zero, µΩ·cm": 1.3, "states at the Fermi level, per eV and atom": 0.079, "the perfect crystal's states there": 0.069}, "PBEsol": {"the residual resistivity, in µΩ·cm": 121, "the same from each cell alone, µΩ·cm": [206, 58.1, 99.0], "the same from η of 0.2 to 0.6 eV, µΩ·cm": 156, "the same for the perfect crystal, which should give zero, µΩ·cm": 1.2, "states at the Fermi level, per eV and atom": 0.1, "the perfect crystal's states there": 0.073}, "LDA": {"the residual resistivity, in µΩ·cm": 121, "the same from each cell alone, µΩ·cm": [205, 59.2, 99.8], "the same from η of 0.2 to 0.6 eV, µΩ·cm": 157, "the same for the perfect crystal, which should give zero, µΩ·cm": 1.2, "states at the Fermi level, per eV and atom": 0.1, "the perfect crystal's states there": 0.074}}, "the methods' range, as % of their mean": 1, "the resistivity over the number of defects for each 100 of all the sites, µΩ·cm": {"r²SCAN": 38, "PBEsol": 38, "LDA": 38}, "each element's rough share of the states at the Fermi level within the atoms' spheres, in r²SCAN, %": {"W": 80, "Si": 19, "O": 1}, "the relaxed cells, in PBEsol": {"density, g/cm³": 9.78, "the perfect crystal's density, g/cm³": 9.95, "swelling over the perfect crystal with as many sites, % by volume (unsure by 0.5 points or more)": 2.4, "a guest's mean number of host atoms within 1.25 times its distance from the second nearest": {"Si": 2.2, "W": 2.0}, "the largest principal strain of any cell against the perfect crystal, at equal volumes, % (unsure by up to 2 points)": 0.6, "rms move of the atoms from their sites, Å": 0.1, "shortest and typical distance from an atom of the first element to the nearest of the second, Å": {"O–O": [2.27, 4.53], "O–W": [2.04, 2.05], "O–Si": [1.68, 1.79], "W–W": [2.89, 3.18], "W–Si": [2.44, 2.55], "Si–Si": [2.41, 2.58]}}, "the first cell": {"vectors, Å": [[-11.225, 4.857, 3.95], [6.416, 9.723, 7.895], [1.608, 8.101, -11.844]], "atoms, Å": [["O", -6.25, 4.86, 0.88], ["O", -3.11, 4.93, -0.86], ["O", -1.63, 12.96, -0.84], ["O", -3.36, 14.57, 8.74], ["O", -6.43, 11.35, -0.85], ["O", 3.23, 17.8, -0.83], ["Si", 1.59, 8.09, -9.21], ["Si", 1.58, 8.14, -6.62], ["Si", -1.59, 11.3, -9.18], ["Si", -1.59, 11.37, -6.56], ["Si", -1.43, 4.9, -1.42], ["Si", -1.63, 4.91, 1.36], ["Si", 0.01, 6.49, -5.26], ["Si", 0.03, 6.54, -2.67], ["Si", -0.03, 3.26, 2.64], ["Si", 1.59, 11.36, -6.61], ["Si", 1.6, 4.9, -1.3], ["Si", 1.57, 4.9, 1.32], ["Si", -6.44, 12.98, -5.29], ["Si", -6.44, 13.1, -2.74], ["Si", -6.41, 6.61, 2.74], ["Si", -6.42, 6.49, 5.25], ["Si", -4.8, 8.16, -1.35], ["Si", -4.82, 8.13, 1.4], ["Si", -3.21, 9.76, -5.25], ["Si", -3.23, 9.71, -2.7], ["Si", -3.22, 12.98, -5.26], ["Si", -3.33, 13.01, -2.75], ["Si", -3.19, 6.58, 2.69], ["Si", -3.21, 6.49, 5.26], ["Si", -1.59, 8.14, -1.32], ["Si", -1.59, 8.17, 1.34], ["Si", 0.0, 9.73, -5.26], ["Si", 0.05, 9.73, -2.67], ["Si", 0.0, 12.97, -5.27], ["Si", 0.12, 12.95, -2.72], ["Si", -0.01, 6.51, 2.65], ["Si", 0.0, 6.48, 5.24], ["Si", 1.61, 8.12, -1.29], ["Si", 1.61, 8.12, 1.31], ["Si", 3.19, 9.75, -5.28], ["Si", 3.19, 9.76, -2.61], ["Si", 3.22, 12.95, -5.28], ["Si", 3.22, 12.94, -2.65], ["Si", 3.2, 6.48, 2.65], ["Si", 3.21, 6.47, 5.24], ["Si", -8.14, 11.34, -1.42], ["Si", -7.99, 11.36, 1.36], ["Si", -8.05, 8.13, 6.58], ["Si", -6.43, 16.22, -2.66], ["Si", -6.43, 9.73, 2.69], ["Si", -6.43, 9.74, 5.28], ["Si", -4.71, 11.34, -1.43], ["Si", -4.88, 11.34, 1.39], ["Si", -4.81, 8.12, 6.59], ["Si", -3.24, 16.21, -2.67], ["Si", -3.22, 9.76, 2.67], ["Si", -3.21, 9.72, 5.26], ["Si", -1.6, 11.22, -1.41], ["Si", -1.62, 11.37, 1.35], ["Si", 0.01, 16.21, -5.26], ["Si", 0.04, 16.15, -2.69], ["Si", 0.0, 9.73, 2.64], ["Si", 0.02, 9.7, 5.24], ["Si", 1.62, 11.34, -1.31], ["Si", 1.64, 11.32, 1.34], ["Si", 3.23, 16.19, -5.27], ["Si", 3.23, 16.06, -2.72], ["Si", 3.24, 9.7, 2.64], ["Si", 3.23, 9.69, 5.25], ["Si", 4.81, 11.35, -1.29], ["Si", 4.83, 11.33, 1.3], ["Si", 6.41, 16.13, -5.23], ["Si", 6.44, 16.14, -2.67], ["Si", -6.43, 12.99, 2.67], ["Si", -6.4, 12.96, 5.26], ["Si", -4.82, 14.61, -1.33], ["Si", -4.83, 14.6, 1.36], ["Si", -4.8, 17.78, -1.31], ["Si", -4.8, 17.78, 1.3], ["Si", -4.82, 11.3, 6.58], ["Si", -3.21, 19.4, -2.63], ["Si", -3.24, 12.95, 2.66], ["Si", -3.2, 12.93, 5.26], ["Si", -1.6, 14.69, -1.4], ["Si", -1.59, 14.53, 1.36], ["Si", -1.59, 17.76, -1.31], ["Si", -1.59, 17.76, 1.3], ["Si", -1.6, 11.3, 6.55], ["Si", 0.0, 19.4, -2.65], ["Si", 0.02, 12.93, 2.67], ["Si", 0.0, 12.89, 5.24], ["Si", 1.62, 14.55, -1.32], ["Si", 1.63, 14.55, 1.37], ["Si", 1.5, 17.77, -1.39], ["Si", 1.65, 17.79, 1.35], ["Si", 1.61, 11.28, 6.56], ["Si", 1.59, 11.43, 9.18], ["Si", 3.23, 12.95, 2.66], ["Si", 3.22, 12.84, 5.18], ["Si", 4.84, 14.54, -1.32], ["Si", 4.84, 14.55, 1.33], ["Si", 4.95, 17.79, -1.4], ["Si", -1.63, 8.1, -6.54], ["Si", 4.82, 11.37, 6.6], ["Si", -1.59, 1.63, 1.31], ["Si", 6.43, 12.99, 2.62], ["Si", 0.0, 3.22, -2.65], ["Si", -4.78, 14.56, 6.54], ["Si", -5.01, 14.55, 9.33], ["Si", -3.19, 16.18, 2.65], ["Si", -3.19, 16.2, 5.26], ["Si", -1.59, 20.9, -1.23], ["Si", -8.02, 11.32, -6.6], ["Si", -1.59, 14.58, 6.56], ["Si", -8.01, 4.88, 1.36], ["Si", 0.01, 16.17, 2.64], ["Si", 0.0, 16.23, 5.23], ["Si", -4.83, 11.22, -9.14], ["Si", -4.82, 11.37, -6.57], ["Si", -4.91, 4.85, -1.4], ["Si", -4.56, 4.92, 1.43], ["Si", -3.19, 6.45, -5.25], ["Si", -3.21, 6.6, -2.72], ["Si", -3.2, 19.42, 2.63], ["Si", -9.63, 9.69, -2.68], ["Si", -9.64, 6.61, 2.73], ["Si", -9.64, 6.49, 5.25], ["Si", -8.02, 8.13, -1.36], ["Si", -8.04, 8.12, 1.36], ["Si", -6.42, 9.7, -5.28], ["Si", -6.42, 9.63, -2.75], ["W", -4.8, 14.57, 11.83], ["W", -3.22, 3.09, 0.06], ["W", -1.58, 4.85, -3.92], ["W", -0.02, 6.48, -7.92], ["W", -0.05, 3.29, 0.01], ["W", 1.63, 4.92, -3.96], ["W", -8.04, 4.86, 3.89], ["W", -6.39, 6.68, -0.1], ["W", -4.8, 8.11, -3.99], ["W", -3.19, 9.9, -7.77], ["W", -4.82, 4.89, 3.95], ["W", -3.21, 6.74, 0.12], ["W", -1.57, 8.13, -3.96], ["W", -0.02, 9.7, -7.9], ["W", 0.0, 12.97, -7.88], ["W", -0.03, 6.51, -0.01], ["W", 1.63, 8.1, -3.98], ["W", 3.17, 9.76, -7.94], ["W", 1.59, 4.87, 3.94], ["W", 3.18, 6.5, 0.03], ["W", -8.02, 11.35, -3.95], ["W", -8.05, 8.13, 3.99], ["W", -6.42, 9.56, 0.14], ["W", -4.87, 11.36, -3.96], ["W", -4.8, 8.14, 4.01], ["W", -3.23, 9.79, -0.04], ["W", -1.6, 11.37, -3.92], ["W", -1.59, 8.12, 3.97], ["W", 0.0, 9.76, -0.01], ["W", 1.62, 11.33, -3.98], ["W", 1.61, 8.09, 3.95], ["W", 3.2, 9.73, 0.02], ["W", 4.81, 11.36, -3.97], ["W", -6.38, 12.95, 7.91], ["W", -6.45, 13.18, 0.09], ["W", -4.84, 14.63, -4.0], ["W", -6.43, 9.72, 7.9], ["W", -4.83, 11.33, 3.98], ["W", -3.46, 12.94, 0.1], ["W", -1.6, 14.56, -3.93], ["W", -1.59, 17.77, -3.93], ["W", -1.6, 11.31, 3.94], ["W", 0.19, 12.95, 0.11], ["W", 1.62, 14.56, -3.99], ["W", 1.64, 17.78, -3.91], ["W", 1.64, 11.29, 3.94], ["W", 3.23, 12.93, -0.02], ["W", 4.83, 14.54, -3.97], ["W", 4.83, 17.79, -3.94], ["W", 4.87, 11.31, 3.94], ["W", -4.8, 17.82, 3.94], ["W", -4.81, 14.6, 3.97], ["W", -3.18, 16.14, -0.01], ["W", -3.2, 12.74, 7.83], ["W", -1.6, 14.57, 3.95], ["W", 0.03, 16.15, -0.03], ["W", -0.01, 12.77, 7.8], ["W", 1.63, 14.57, 3.99], ["W", 3.23, 15.98, 0.1], ["W", -3.2, 19.38, 0.02], ["W", -3.18, 16.4, 7.83], ["W", -1.61, 17.81, 3.9], ["W", 0.03, 19.37, 0.01]]}, "notes_on_the_results": {"doubts": ["In r²SCAN, PBEsol and LDA the cells differ so much that the value is over 15% unsure.", "In r²SCAN, PBEsol and LDA a higher range of η moves the value by over 20%.", "In r²SCAN, PBEsol and LDA the cells have so few levels near the Fermi level that the extrapolation is doubtful.", "The perfect crystal has few or slow carriers, which so few k-points sample poorly, so with few or weak defects the value may be off severalfold."]}, "run_times": ["relaxations with the learned potential PET-MAD, and not DFT, 5 runs (55 to 195 atoms): 39 to 108 s each on 4 vCPUs (AMD EPYC).", "PBEsol relaxation, in VASP, 4 runs (189 to 195 atoms): 356 to 2,358 s each on 32 vCPUs (AMD EPYC, Intel Xeon).", "r²SCAN single point with optical matrix elements, in VASP, 6 runs (189 to 195 atoms): 620 to 1,786 s each on 32 vCPUs (AMD EPYC, Intel Xeon).", "PBEsol single point with optical matrix elements, in VASP, 6 runs (189 to 195 atoms): 425 to 1,145 s each on 32 vCPUs (AMD EPYC, Intel Xeon).", "LDA single point with optical matrix elements, in VASP, 6 runs (189 to 195 atoms): 498 to 1,056 s each on 32 vCPUs (AMD EPYC, Intel Xeon)."]}